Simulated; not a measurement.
{"formula": "ScIr2PdB", "space_group": "P4/mmm", "property": "Mössbauer parameters", "of": {"nucleus": "193Ir"}, "method": {"name": "r²SCAN", "program": "dft", "known_error": "These runs use's own PAW data, which differ from the ground state's."}, "notes": ["Spin–orbit coupling is left out, which can move the gradients at and beside Ir. In our tests it moved some heavy elements' by next to nothing, and Bi's in Bi₂Se₃ by over half.", "Where the asymmetry is near 1, the signs and Vzz's axis say little."], "structure": {"cell": {"a": 4.123, "c": 4.174}, "sites": [["Sc", "1a", 0, 0, 0], ["Ir", "2e", 0, 0.5, 0.5], ["Pd", "1c", 0.5, 0.5, 0], ["B", "1d", 0.5, 0.5, 0.5]], "relaxed_in": "r²SCAN", "starting_structure": "a calculated one from the Alexandria database"}, "values": {"sites": {"Ir": {"isomer_shift_mm_per_s": -0.31, "quadrupole_splitting_mm_per_s": 3.24, "Vzz_1e21_V_per_m2": 18.4, "asymmetry": 0.96, "Vzz_axis": "along c"}}}, "ground_state": {"method": "r²SCAN", "program": "dft", "energy_above_hull_meV_per_atom": 109, "magnetic_order": "none"}, "notes_on_the_results": {"notes": ["The parameters are for atoms at rest. Velocities are for the γ ray of 73 keV. The splitting has the sign of eQVzz, for the ground level's tabulated quadrupole moment Q of +751 mb (Stone, IAEA, INDC(NDS)-0833, 2021).", "By Löwdin's projections in the DFT code, Ir's d orbitals hold 8.05 electrons, and dxy + dx²−y² − (dxz + dyz)/2 − dz² is −0.28, with z along the axis of Vzz. These counts move charge from anions to cations, so they compare only between sites with like neighbours, and to about 0.03 electron. A positive imbalance makes Vzz more positive, but uneven p orbitals, which aren't counted, often outweigh it.", "The isomer shift is against Ir metal, from the density at the nucleus by a straight line that is fitted to the measured shifts of 7 sites. So few sites make the known error itself unsure, and five of them are complex ions, which we calculated in salts of our own choice."]}, "run_times": {"this_property": ["r²SCAN single point with electric field gradients (5 atoms, 5,488 k-points): 27 s on 4 vCPUs (Intel Xeon).", "r²SCAN single point with electric field gradients on a coarser k-mesh as a check (5 atoms, 2,592 k-points): 30 s on 4 vCPUs (Intel Xeon).", "r²SCAN single point (5 atoms, 1,152 k-points): 17 s on 4 vCPUs (Intel Xeon).", "Together these used 4.9 vCPU-minutes."]}}